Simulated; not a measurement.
{"formula": "Zn6As5", "space_group": "R-3c", "property": "orbital make-up of the electronic states", "method": {"name": "r²SCAN, with Löwdin's projections of the states", "program": "our DFT code", "known_error": "In our tests on 61 crystals, our DFT code and VASP agreed within 0.05 eV on a centre and 1 point on a share nine times in ten, but another choice of orbitals often changes a share by 10 to 60% of itself, and typically moves a centre by 0.1 eV, or by 0.3 for an early metal's d and 0.7 for a metal's p."}, "notes": ["Our DFT code projects the states on free atoms' orbitals, made orthogonal by Löwdin's method, and our own script averages over energy, so counts and shares are approximate.", "A shell's centre is the mean energy of the middle 80% of its filled states, over all its element's atoms, and its marks are the means around their 10% and 90% points. Its count includes its share of the bonds, so a formally empty shell has one too.", "In our tests against measurement (in arXiv:1505.05245 and arXiv:2007.11150), r²SCAN put the d states of Zn and Cd 1.6 to 3.2 eV too high.", "Energies are from the Fermi level, and states are counted down to −17 eV. A shell may have gaps between its marks, so its centre is a mean and needn't be a level. Weight in a distant band can pull a mark far out, and the centre too.", "Densities of states are of both spins, and are converged to about 5%, except beside narrow peaks and in dips. Those at the Fermi level are averaged over about 0.1 eV, so beside a steep edge they take in its tail.", "The rest of the states lies in shells that aren't named, such as most elements' outer s, or in no orbital, as between the atoms. Most metals' empty p shells aren't projected on, so their neighbours' counts and shares take in part of that weight."], "values": {"filled_shells": {"Zn 3d": {"electrons_per_atom": 10.0, "centre_eV": -6.88, "lower_mark_eV": -7.2, "upper_mark_eV": -6.5}, "As 4s": {"electrons_per_atom": 1.8, "centre_eV": -10.49, "lower_mark_eV": -12.2, "upper_mark_eV": -4.8}, "As 4p": {"electrons_per_atom": 4.3, "centre_eV": -2.5, "lower_mark_eV": -6.2, "upper_mark_eV": -0.4}}, "states_at_the_fermi_level_per_eV_per_atom": 0.39, "mean_states_per_eV_per_atom_in_ranges_from_the_fermi_level": {"−1.5 to 0 eV": 0.58, "−0.3 to 0 eV": 0.56, "0 to 0.3 eV": 0.24, "0 to 1.5 eV": 0.061}, "shares_at_the_fermi_level_percent": {"As 4p": 85, "Zn 3d": 4, "As 4s": 1, "the rest": 11}, "states_at_the_fermi_level_per_eV_per_atom_of_its_element": {"Zn 3d": 0.027, "As 4s": 0.006, "As 4p": 0.74}}, "structure": {"cell": {"a": 11.416, "c": 11.233}, "sites": [["Zn", "36f", 0.0781, 0.2382, 0.4071], ["As", "12c", 0, 0, 0.1433], ["As", "18e", 0.349, 0, 0.25]], "relaxed_in": "r²SCAN", "starting_structure": "a guess, made by putting other elements into another crystal's structure, and relaxing or resizing it with learned potentials"}, "ground_state": {"method": "r²SCAN", "program": "our DFT code", "energy_above_hull_meV_per_atom": 59, "magnetic_order": "none"}, "notes_on_the_results": {"notes": ["Within 1.5 eV of the Fermi level the density of states, per eV and atom and averaged over about 0.1 eV, is highest (0.71) at −0.75 eV. Unaveraged, it is under 0.002, as in a gap or a very light band, from about +0.70 to +1.70 eV.", "The remaining notes are on the crystal's structure and ground state.", "The ground state's Fermi level lies about 0.7 eV below a gap of about 0.9 eV, with 2 holes between them for every 22 atoms."]}, "run_times": {"this_property": ["Our DFT code, r²SCAN single point with density of states (22 atoms, 5×5×5 k-mesh, 9×9×9 k-mesh for the density of states): 63 s on 16 vCPUs (Intel Xeon)."]}}